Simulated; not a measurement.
{"formula": "BiGa2S4", "space_group": "P4/nnc", "property": "phonon spectrum", "method": {"name": "harmonic phonons by finite displacements in r²SCAN", "program": "The DFT code for the forces and phonopy 4.13 for the interpolation, with our own scripts for the force constants and sums", "known_error": "In our tests of r²SCAN on insulators without moments, the highest optical frequency at Γ, without any longitudinal shift, was typically 1.3% from the measured one (91 crystals) and the entropy at 298 K 1.2% (62), with nine in ten within about 6 and 4%, but one soft polar mode was 30% too low."}, "notes": ["The force constants are from frozen waves at 6 distinct wavevectors, on a superlattice that is at least 15 Å across.", "The LO–TO splitting is from Born charges and ε∞ found by perturbation theory with r²SCAN.", "The sums over the modes are given whether or not the crystal survives to each temperature, and leave out anharmonicity and thermal expansion.", "An instability between the calculated wavevectors could be missed, as could a weak one to a uniform strain.", "The Debye temperature is that of a Debye spectrum with the same mean frequency, and can lie far from the usual one, which rests on the sound waves.", "The dispersion's lines are in the reciprocal axes of the conventional cell, and run from Γ up to the wave that doubles the primitive cell. A point with * is interpolated, which is least sure for the lowest branches, and can make a real mode imaginary. At ζ = 0 the longitudinal modes have their shift for that direction.", "The vibrations are calculated without spin–orbit coupling, which can shift them with such heavy atoms.", "The remaining notes are on the crystal's structure and ground state.", "Without spin–orbit coupling, the gap in r²SCAN of a compound of Pb, Bi or Po can be far wider than the real one, as it is in PbTe and Bi₂Te₃.", "With spin–orbit coupling a gap in r²SCAN is usually too narrow, so it needn't be nearer the real one than the gap without."], "values": {"has_imaginary_modes": false, "highest_frequency_cm-1": 400, "optical_frequencies_at_gamma_cm-1": [35, 35, 48, 51, 51, 57, 57, 58, 58, 64, 64, 67, 75, 84, 84, 90, 90, 100, 100, 102, 102, 109, 109, 113, 113, 116, 117, 138, 142, 152, 155, 179, 179, 181, 181, 185, 190, 192, 192, 194, 194, 195, 196, 198, 204, 212, 220, 232, 240, 292, 292, 294, 297, 297, 298, 298, 298, 303, 303, 304, 309, 315, 319, 323, 326, 326, 328, 333, 333, 335, 335, 346, 346, 352, 353, 373, 375, 383, 384, 396, 400], "frequencies_at_zone_boundary_cm-1": {"Z": [24, 24, 24, 24, 44, 44, 56, 56, 56, 56, 59, 59, 59, 59, 88, 88, 88, 88, 94, 94, 96, 96, 101, 101, 101, 101, 111, 111, 111, 111, 117, 117, 174, 174, 180, 180, 180, 180, 186, 186, 193, 193, 193, 193, 197, 197, 206, 206, 218, 218, 226, 226, 294, 294, 294, 294, 301, 301, 301, 301, 305, 305, 311, 311, 315, 315, 328, 328, 328, 328, 340, 340, 342, 342, 342, 342, 357, 357, 370, 370, 393, 393, 393, 393], "X": [29, 29, 40, 40, 51, 51, 56, 56, 58, 58, 65, 65, 68, 68, 68, 68, 90, 90, 94, 94, 99, 99, 100, 100, 107, 107, 111, 111, 127, 127, 130, 130, 145, 145, 161, 161, 180, 180, 181, 181, 193, 193, 198, 198, 210, 210, 221, 221, 229, 229, 235, 235, 293, 293, 295, 295, 299, 299, 300, 300, 304, 304, 306, 306, 316, 316, 320, 320, 335, 335, 339, 339, 348, 348, 356, 356, 363, 363, 368, 368, 375, 375, 393, 393], "R": [29, 29, 41, 41, 53, 53, 57, 57, 60, 60, 65, 65, 68, 68, 86, 86, 90, 90, 94, 94, 94, 94, 101, 101, 102, 102, 108, 108, 110, 110, 127, 127, 142, 142, 175, 175, 179, 179, 180, 180, 196, 196, 201, 201, 217, 217, 218, 218, 220, 220, 229, 229, 297, 297, 298, 298, 298, 298, 301, 301, 307, 307, 308, 308, 315, 315, 315, 315, 335, 335, 340, 340, 349, 349, 354, 354, 357, 357, 368, 368, 381, 381, 391, 391], "M": [45, 45, 49, 49, 51, 51, 57, 57, 64, 64, 66, 66, 67, 67, 69, 69, 92, 92, 95, 95, 98, 98, 100, 100, 105, 105, 117, 117, 124, 124, 131, 131, 140, 140, 145, 145, 172, 172, 185, 185, 186, 186, 216, 216, 220, 220, 227, 227, 230, 230, 233, 233, 294, 294, 294, 294, 301, 301, 301, 301, 305, 305, 306, 306, 318, 318, 322, 322, 344, 344, 348, 348, 355, 355, 356, 356, 360, 360, 362, 362, 374, 374, 382, 382], "A": [46, 46, 54, 54, 56, 56, 58, 58, 63, 63, 67, 67, 70, 70, 89, 89, 89, 89, 91, 91, 91, 91, 100, 100, 103, 103, 106, 106, 117, 117, 131, 131, 140, 140, 145, 145, 177, 177, 181, 181, 212, 212, 212, 212, 216, 216, 221, 221, 226, 226, 230, 230, 295, 295, 298, 298, 303, 303, 305, 305, 306, 306, 307, 307, 316, 316, 316, 316, 346, 346, 348, 348, 348, 348, 349, 349, 363, 363, 371, 371, 376, 376, 377, 377]}, "dispersion_cm-1": {"(ζ, 0, 0)": {"ζ = 0": [0, 0, 0, 35, 35, 48, 51, 51, 57, 57, 58, 60, 64, 64, 67, 75, 84, 84, 90, 96, 100, 102, 102, 102, 109, 113, 113, 116, 117, 117, 138, 142, 152, 155, 179, 181, 181, 185, 190, 190, 192, 194, 194, 195, 196, 198, 204, 212, 216, 220, 232, 240, 292, 292, 295, 297, 297, 298, 298, 298, 303, 303, 304, 309, 315, 319, 323, 326, 328, 333, 333, 335, 335, 346, 346, 352, 353, 368, 373, 375, 383, 384, 396, 400], "ζ = 1/4*": [16, 21, 34, 35, 46, 48, 53, 56, 58, 61, 62, 63, 63, 63, 65, 71, 86, 89, 91, 96, 100, 101, 101, 101, 109, 109, 110, 113, 123, 123, 135, 143, 144, 151, 168, 169, 180, 180, 182, 187, 192, 193, 194, 200, 203, 210, 217, 218, 219, 220, 233, 238, 292, 293, 294, 297, 298, 298, 299, 299, 303, 304, 304, 308, 315, 319, 320, 325, 330, 335, 337, 338, 340, 345, 349, 352, 355, 370, 371, 372, 379, 381, 394, 397], "ζ = 1/2": [29, 29, 40, 40, 51, 51, 56, 56, 58, 58, 65, 65, 68, 68, 68, 68, 90, 90, 94, 94, 99, 99, 100, 100, 107, 107, 111, 111, 127, 127, 130, 130, 145, 145, 161, 161, 180, 180, 181, 181, 193, 193, 198, 198, 210, 210, 221, 221, 229, 229, 235, 235, 293, 293, 295, 295, 299, 299, 300, 300, 304, 304, 306, 306, 316, 316, 320, 320, 335, 335, 339, 339, 348, 348, 356, 356, 363, 363, 368, 368, 375, 375, 393, 393]}, "(ζ, ζ, 0)": {"ζ = 0": [0, 0, 0, 35, 35, 48, 51, 51, 57, 57, 58, 60, 64, 64, 67, 75, 84, 84, 90, 96, 100, 102, 102, 102, 109, 113, 113, 116, 117, 117, 138, 142, 152, 155, 179, 181, 181, 185, 190, 190, 192, 194, 194, 195, 196, 198, 204, 212, 216, 220, 232, 240, 292, 292, 295, 297, 297, 298, 298, 298, 303, 303, 304, 309, 315, 319, 323, 326, 328, 333, 333, 335, 335, 346, 346, 352, 353, 368, 373, 375, 383, 384, 396, 400], "ζ = 1/4*": [28, 32, 43, 45, 47, 49, 54, 57, 60, 60, 61, 62, 65, 65, 65, 69, 90, 91, 93, 95, 98, 100, 101, 101, 105, 109, 112, 117, 125, 126, 132, 139, 142, 148, 160, 164, 174, 176, 179, 181, 186, 191, 206, 211, 215, 215, 217, 220, 220, 221, 237, 238, 293, 293, 294, 296, 299, 299, 299, 300, 304, 304, 304, 308, 315, 316, 320, 324, 334, 339, 341, 343, 343, 345, 352, 353, 354, 368, 369, 371, 376, 379, 391, 394], "ζ = 1/2": [45, 45, 49, 49, 51, 51, 57, 57, 64, 64, 66, 66, 67, 67, 69, 69, 92, 92, 95, 95, 98, 98, 100, 100, 105, 105, 117, 117, 124, 124, 131, 131, 140, 140, 145, 145, 172, 172, 185, 185, 186, 186, 216, 216, 220, 220, 227, 227, 230, 230, 233, 233, 294, 294, 294, 294, 301, 301, 301, 301, 305, 305, 306, 306, 318, 318, 322, 322, 344, 344, 348, 348, 355, 355, 356, 356, 360, 360, 362, 362, 374, 374, 382, 382]}, "(0, 0, ζ)": {"ζ = 0": [0, 0, 0, 35, 35, 48, 51, 51, 57, 57, 58, 58, 64, 64, 67, 75, 84, 84, 90, 90, 100, 100, 102, 102, 109, 109, 113, 113, 116, 117, 138, 142, 152, 155, 179, 179, 181, 181, 185, 190, 192, 192, 194, 194, 195, 196, 198, 204, 212, 220, 232, 240, 292, 292, 295, 297, 297, 298, 298, 303, 303, 304, 309, 315, 319, 323, 326, 326, 328, 333, 333, 335, 335, 346, 346, 352, 353, 356, 373, 375, 383, 384, 396, 400], "ζ = 1/4*": [13, 13, 29, 32, 32, 47, 53, 53, 57, 57, 58, 58, 63, 63, 73, 81, 84, 84, 91, 91, 98, 98, 103, 103, 109, 109, 112, 112, 115, 117, 118, 127, 160, 175, 179, 179, 181, 181, 181, 192, 192, 192, 193, 194, 194, 197, 201, 206, 213, 221, 227, 236, 292, 292, 295, 295, 298, 299, 299, 302, 302, 306, 311, 312, 318, 318, 326, 326, 330, 330, 333, 338, 338, 345, 345, 347, 353, 363, 364, 377, 384, 389, 395, 398], "ζ = 1/2": [24, 24, 24, 24, 44, 44, 56, 56, 56, 56, 59, 59, 59, 59, 88, 88, 88, 88, 94, 94, 96, 96, 101, 101, 101, 101, 111, 111, 111, 111, 117, 117, 174, 174, 180, 180, 180, 180, 186, 186, 193, 193, 193, 193, 197, 197, 206, 206, 218, 218, 226, 226, 294, 294, 294, 294, 301, 301, 301, 301, 305, 305, 311, 311, 315, 315, 328, 328, 328, 328, 340, 340, 342, 342, 342, 342, 357, 357, 370, 370, 393, 393, 393, 393]}}, "density_of_states": {"bin_width_cm-1": 20, "percent_of_modes": [0, 3, 8, 7, 7, 9, 3, 3, 4, 5, 6, 5, 0, 0, 7, 11, 4, 8, 4, 3]}, "mean_frequency_cm-1": 204, "mean_frequency_by_element_cm-1": {"Bi": 75, "Ga": 180, "S": 248}, "debye_temperature_of_the_mean_frequency_K": 391, "widest_gap_cm-1": 52, "branch_groups": [{"branches": 52, "range_cm-1": [0, 240], "kinetic_energy_percent": {"S": 45, "Ga": 32, "Bi": 23}}, {"branches": 32, "range_cm-1": [292, 400], "kinetic_energy_percent": {"S": 77, "Ga": 23}}], "zero_point_energy_meV_per_atom": 37.9, "vibrational_free_energy_meV_per_atom": {"50 K": 37, "100 K": 33, "200 K": 15, "298 K": -13, "600 K": -142, "1000 K": -370}, "vibrational_entropy_J_per_K_mol_atoms": {"50 K": 4.4, "100 K": 11.4, "200 K": 23.2, "298 K": 31.8, "600 K": 48.4, "1000 K": 60.9}, "isochoric_heat_capacity_J_per_K_mol_atoms": {"50 K": 7.0, "100 K": 13.5, "200 K": 20.3, "298 K": 22.6, "600 K": 24.3, "1000 K": 24.7}, "isochoric_specific_heat_at_298_K_J_per_g_K": 0.332, "mean_on_site_force_constant_N_per_m": {"Bi": 92, "Ga": 185, "S": 134}, "rms_displacement_along_one_axis_at_298_K_Å": {"Bi": 0.112, "Ga": 0.11, "S": 0.111}, "rms_displacement_along_one_axis_at_0_K_Å": {"Bi": 0.037, "Ga": 0.046, "S": 0.054}, "rms_displacement_by_axis_at_298_K_Å": {"Bi": {"c": 0.104, "perpendicular to c": 0.116}, "Ga": {"c": 0.086, "perpendicular to c": 0.121}, "S": {"c": 0.104, "perpendicular to c": 0.115}}}, "structure": {"origin_choice": 2, "cell": {"a": 7.594, "c": 12.113}, "sites": [["Bi", "4e", 0.25, 0.25, 0.1201], ["Ga", "4c", 0.25, 0.75, 0.75], ["Ga", "4d", 0.25, 0.75, 0], ["S", "16k", 0.0891, 0.5903, 0.6252]], "relaxed_in": "r²SCAN", "starting_structure": "a calculated one from the Materials Project"}, "ground_state": {"method": "r²SCAN", "program": "dft", "energy_above_hull_meV_per_atom": 0, "magnetic_order": "none"}, "notes_on_the_results": {"notes": ["The optical frequencies at Γ are without the shift of the longitudinal modes, which takes none above the highest.", "The zone's boundary is listed only where a wave doubles the cell. The softest mode there has 54% of its kinetic energy on Bi, 24% on Ga and 22% on S, and moves the atoms mostly perpendicular to c. Bi moves furthest."]}, "run_times": {"this_property": ["r²SCAN single point (28 atoms, 32 k-points): 35 s on 4 vCPUs (AMD EPYC).", "r²SCAN single point, 52 runs: from 21 s (28 atoms, 32 k-points) to 93 s (56 atoms, 16 k-points) on 16 vCPUs (AMD EPYC), summing to 50 min.", "r²SCAN DFPT permittivity and Born charges with their ground state (28 atoms, 18 k-points, further k-points of its own for the field's response): 43 s on 16 vCPUs (AMD EPYC).", "phonopy, phonon spectrum and thermal properties from given force constants (28 atoms): 7 s on 4 vCPUs (Intel Xeon).", "phonopy, phonon density of states from given force constants (28 atoms): 3 s on 4 vCPUs (Intel Xeon).", "phonopy, phonon dispersion from given force constants (28 atoms): 4 s on 4 vCPUs (Intel Xeon).", "Together these used 13 vCPU-hours."]}}